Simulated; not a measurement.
{"film": "amorphous In–Ga–Zn oxide (In:Ga:Zn = 4:2:3)", "defect": "an oxygen vacancy", "method": "Plane-wave PAW DFT in VASP 6.6.1, with the potentials In_d, Ga_d_GW, Zn, O and H, at 450 eV, in a periodic amorphous cell of about 72 metal atoms, made self-consistent at the one k-point (¼, ¼, ¼). Each run begins with a rough one in PBEsol, which in a charged cell gives a BRMIX warning, as it starts from neutral atoms. Every run is a single point at a structure that r²SCAN relaxed in our DFT code, in a cell that a learned potential had quenched. A defect's structure is a minimum from a search about one site. It needn't be the lowest there, nor its charge the stable one. The cell has one defect for about 100 O, and a uniform background cancels any charge. Its O are matched to the perfect film's by the least movement, which also names any vacant site, and a distance from the defect is from the nearest of that site and its H. r²SCAN and LAK are meta-GGAs, and HSE06 is a screened hybrid. A shift is a core electron's binding energy, as XPS sees it, less its element's mean in the perfect cell. An initial-state shift has no hole, and is that of the depth of r²SCAN's 1s level, for the metals too. A shift with the hole comes from the cost in total energy of taking an electron from one atom's O 1s, In 3d, Ga 2p or Zn 2p shell and out of the cell, while the valence electrons relax, without spin, and the atoms and the other core electrons are held. That cost less the 1s level's depth is set against its mean over eight O, or two atoms of that metal, drawn at random from the perfect cell, and the difference is added to the initial-state shift. A defect's cell is aligned with the perfect one on the levels of the half of the atoms that lie furthest from the defect. The atoms described are any hydroxyl's O, the nearest metal to any H on metal and, where electrons are trapped, the nearby metal or pair of metals whose spheres gain most s electrons in r²SCAN. Beside an H, those must also match the metals that hold the electrons in our DFT code. If that leaves no O or no metal, the most changed one is added, which is that within 4 Å whose 1s level the defect moves most, up or down. In, Ga and Zn count as bonded to O within 2.65, 2.35 and 2.5 Å, and to H within 2.45, 2.2 and 2.25, and H to O within 1.3.", "film's_making": "The film is modelled by 6 cubic, periodic and stoichiometric cells of 168 atoms, with no surface and no hydrogen of their own. A learned potential cooled each from a melt, at 10 K/ps from 1,900 to 700 K, at no pressure. 2 more of this film's cells were dropped for beginning to crystallise. r²SCAN relaxed the cells to zero pressure, though a cube keeps a shear stress of about 1 GPa, and aged them: it put a vacancy (neutral, and +2) or a proton at each O, or a hydride beside each metal atom, relaxed, undid that and relaxed again, and kept any form that was over 0.04 eV lower with no O–O or metal–metal bond. A wider search can still find lower ones. A sputtered or ALD film isn't made so, and its structure may differ.", "known_errors": "An initial-state shift can have the wrong sign beside a defect: in our first 450 or so defects, r²SCAN's hole added 0.4 to 1.0 eV at a hydroxyl, and took 0.3 to 1.0 eV from a metal with trapped electrons, 0.2 ± 0.1 from a hydride's metal and 0.1 ± 0.2 from an O beside a vacancy. Beside a charged defect that was alone, with no free carriers, the shifts would be roughly 0.2 eV higher for each positive charge and lower for each negative one, which can be 100% of them, and that isn't added. The few drawn atoms leave the zero of the shifts with a hole unsure by about 0.04 eV, or 8% of a shift of 0.5 eV. In five defects' cells, a cutoff of 600 eV or four k-points moved r²SCAN's shifts by at most 0.01 eV, or 2% of their mean size. Between gases, such shifts were within about 5% of those of PySCF with all electrons, though each metal had only two or three gases. No larger cell was tried, and no second code has repeated a film.", "lab_check": "Against hydroxyls' measured O 1s shifts in eight crystalline hydroxides and oxyhydroxides, r²SCAN's were 14% (0.16 eV) off on average, mostly too small, which passes our bar of 25%. LAK's and HSE06's were 12% off. In amorphous InGaZnO₄, ZnGa₂O₄ and ZnAl₂O₄, seven separations of O 1s from a metal's line, less the same in that metal's own oxide, were 92% (0.23 eV) off in r²SCAN, which misses that bar, though the sources themselves scatter by 0.1 to 0.3 eV. The shifts of metal–metal bonds in GaSe and InSe had the right sign and were 33% too small, but are too few for a test. No shift at a vacancy or a hydride was checked.", "series": "XPS shifts: oxygen vacancies in amorphous In–Ga–Zn oxide (In:Ga:Zn = 4:2:3)", "cell": {"name": "cell 2, site 107", "atoms_with_no_defect": "In32 Ga16 Zn24 O96", "side_Å": 12.93, "film's_density_g/cm³": 6.04}, "charge": "+2", "metals_about_the_vacant_site_in_the_perfect_film": "InGaZn2", "atoms_within_4_Å_of_the_defect_or_described_below,_by_their_numbers_in_this_cell,_xyz_in_Å": "the vacant site: 0.00 0.00 0.00; Zn 51: 0.99 0.76 -1.91; Zn 71: 1.89 -1.33 0.35; O 127: 0.65 -1.59 2.09; O 118: 2.42 -0.31 -1.24; Ga 40: -0.75 -0.62 2.73; O 103: -0.31 1.13 2.87; O 125: -2.34 -0.98 1.86; O 101: 0.76 2.60 -1.63; Ga 42: 0.49 2.53 1.96; O 110: 2.13 2.05 1.38; O 99: 0.35 -0.31 -3.28; O 75: 1.50 -2.99 -0.59; O 163: -1.85 -2.84 -1.04; O 114: -0.44 3.51 0.72; In 0: 0.00 -3.16 -1.97; In 18: -3.27 -1.83 0.09; O 122: 3.41 -0.89 1.45; In 17: -1.18 3.40 -1.38; Zn 63: 2.45 2.99 -0.32; O 117: -2.72 -0.85 -2.72; O 109: -2.01 2.05 -2.75", "about_this_form": ["The film doesn't go back once this defect is undone, so its changes include a lasting rearrangement."], "atoms": [{"line": "O 1s of atom 103", "is": "the most changed O within 4 Å", "neighbours_(and_how_many_O_each_metal_has)": "Ga at 1.81 Å (4 O), Ga at 1.85 Å (4 O), Zn at 2.13 Å (4 O), In at 2.35 Å (6 O)", "from_the_defect_Å": 3.1, "in_the_perfect_film": "Ga at 1.80 Å (4 O), Ga at 1.83 Å (4 O), In at 2.17 Å (6 O)", "moved_from_there_Å": 0.26, "initial-state_shift_in_r²SCAN_eV": 1.02, "of_which_the_change_from_the_perfect_film_eV": 0.6, "shift_with_the_hole_eV": {"r²SCAN": 1.24, "LAK": 1.26, "HSE06": 1.31}}, {"line": "Zn 2p of atom 51", "is": "the most changed metal within 4 Å", "neighbours": "O at 1.85, 1.87 and 1.91 Å; nearest metal In at 3.01 Å", "from_the_defect_Å": 2.28, "in_the_perfect_film": "O at 1.87, 1.97, 2.03 and 2.05 Å; nearest metal Zn at 2.76 Å", "moved_from_there_Å": 0.29, "initial-state_shift_in_r²SCAN_eV": 0.81, "of_which_the_change_from_the_perfect_film_eV": 0.73, "shift_with_the_hole_eV": {"r²SCAN": 0.68, "LAK": 0.66, "HSE06": 0.7}}], "other_atoms_within_4_Å": {"columns": "the atom (and its neighbours), its distance from the defect in Å, its initial-state shift in r²SCAN, and the change in that from the perfect film, in eV", "rows": ["Zn 71 (4 O, was 5 O) 2.34 0.37 0.10", "O 127 (Ga2Zn2) 2.70 0.68 -0.11", "O 118 (GaZn2, was InGaZn2) 2.74 0.01 0.12", "Ga 40 (4 O) 2.90 0.38 0.11", "O 125 (In2GaZn) 3.15 0.73 0.07", "O 101 (In2Zn2) 3.17 0.45 0.27", "Ga 42 (4 O) 3.24 0.37 0.07", "O 110 (GaZn2, was GaZn3) 3.26 0.29 -0.18", "O 99 (InGaZn) 3.31 -0.01 0.49", "O 75 (In3Zn) 3.40 0.34 0.19", "O 163 (In2Ga) 3.55 -0.15 -0.17", "O 114 (In2GaZn) 3.61 0.51 0.04", "In 0 (5 O) 3.72 0.27 0.10", "In 18 (5 O) 3.75 0.71 0.08", "O 122 (Zn4) 3.81 -0.02 -0.18", "In 17 (5 O) 3.86 0.29 0.17", "Zn 63 (5 O) 3.88 -0.06 -0.16", "O 117 (InGa2, was In2Ga) 3.94 -0.54 -0.25", "O 109 (In3) 3.98 0.03 0.28"]}, "initial-state_shifts_in_r²SCAN_of_the_cell's_95_O": {"mean_change_from_the_perfect_film_of_the_13_within_4_Å_eV": 0.09, "greatest_eV": {"here": 1.02, "at_the_same_sites_in_the_perfect_film": 0.79}, "number_over_+0.8_eV": {"here": 1, "at_the_same_sites_in_the_perfect_film": 0}}, "rough_addition_to_the_shifts_beside_the_defect_if_it_were_alone,_with_no_background_or_free_carriers,_as_a_point_charge_in_the_film's_calculated_static_permittivity_eV": 0.39, "mean_seconds_for_one_hole_on_16_vCPUs,_with_the_last_two_starting_from_r²SCAN's_orbitals": {"the start in PBEsol": 226, "r²SCAN": 354, "LAK": 468, "HSE06": 2664}, "run_times": ["r²SCAN ground state, with core levels and field gradients, in VASP, 2 runs (167 to 168 atoms): 508 to 622 s each on 16 vCPUs (AMD EPYC, Intel Xeon).", "single points with a core hole in r²SCAN, then LAK, then HSE06, in VASP, 2 runs (167 atoms): 3,658 to 3,770 s each on 16 vCPUs (AMD EPYC, Intel Xeon).", "LAK ground state, with core levels and field gradients, in VASP (167 atoms): 885 s on 16 vCPUs (Intel Xeon).", "HSE06 ground state, with core levels and field gradients, in VASP (167 atoms): 2,620 s on 16 vCPUs (Intel Xeon)."]}